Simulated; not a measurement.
{"formula": "BeTe", "space_group": "P6_3mc", "property": "phonon spectrum", "method": {"name": "harmonic phonons by finite displacements in r²SCAN", "program": "The DFT code for the forces and phonopy 4.13 for the interpolation, with our own scripts for the force constants and sums", "known_error": "In our tests of r²SCAN on insulators without moments, the highest optical frequency at Γ, without any longitudinal shift, was typically 1.3% from the measured one (91 crystals) and the entropy at 298 K 1.2% (62), with nine in ten within about 6 and 4%, but one soft polar mode was 30% too low."}, "notes": ["The force constants are from frozen waves at 8 distinct wavevectors, on a superlattice that is at least 13 Å across.", "The LO–TO splitting is from Born charges and ε∞ found by perturbation theory with r²SCAN.", "The sums over the modes are given whether or not the crystal survives to each temperature, and leave out anharmonicity and thermal expansion.", "An instability between the calculated wavevectors could be missed, as could a weak one to a uniform strain.", "The Debye temperature is that of a Debye spectrum with the same mean frequency, and can lie far from the usual one, which rests on the sound waves.", "The dispersion's lines are in the reciprocal axes of the conventional cell, and run from Γ up to the wave that doubles the primitive cell. A point with * is interpolated, which is least sure for the lowest branches, and can make a real mode imaginary. At ζ = 0 the longitudinal modes have their shift for that direction.", "The values leave out spin–orbit coupling.", "The remaining notes are on the crystal's structure and ground state.", "The gap in r²SCAN is typically 20 to 30% too narrow, by our tests.", "With spin–orbit coupling a gap in r²SCAN is usually too narrow, so it needn't be nearer the real one than the gap without."], "structure": {"cell": {"a": 3.987, "c": 6.582}, "sites": [["Be", "2b", "1/3", "2/3", 0], ["Te", "2b", "1/3", "2/3", 0.3736]], "relaxed_in": "r²SCAN", "starting_structure": "a calculated one from the Materials Project"}, "values": {"has_imaginary_modes": false, "highest_frequency_cm-1": 520, "optical_frequencies_at_gamma_cm-1": [70, 70, 161, 435, 435, 453, 457, 457, 501], "frequencies_at_zone_boundary_cm-1": {"A": [55, 55, 55, 55, 118, 118, 446, 446, 446, 446, 498, 498], "M": [71, 99, 99, 129, 143, 151, 409, 420, 438, 443, 489, 500], "L": [89, 89, 95, 95, 157, 157, 419, 419, 424, 424, 520, 520]}, "dispersion_cm-1": {"(ζ, 0, 0)": {"ζ = 0": [0, 0, 0, 70, 70, 161, 435, 435, 453, 457, 494, 501], "ζ = 1/8*": [32, 32, 57, 77, 90, 158, 428, 437, 450, 454, 487, 496], "ζ = 1/4": [56, 62, 90, 103, 122, 150, 418, 428, 446, 446, 475, 500], "ζ = 3/8*": [68, 87, 97, 132, 134, 146, 412, 420, 439, 443, 482, 503], "ζ = 1/2": [71, 99, 99, 129, 143, 151, 409, 420, 438, 443, 489, 500]}, "(ζ, ζ, 0)": {"ζ = 0": [0, 0, 0, 70, 70, 161, 435, 435, 453, 457, 494, 501], "ζ = 1/6*": [70, 75, 99, 111, 124, 147, 419, 423, 442, 461, 468, 487], "ζ = 1/4": [97, 103, 120, 129, 134, 140, 416, 425, 436, 454, 462, 471], "ζ = 1/3*": [116, 116, 117, 134, 134, 138, 415, 431, 431, 453, 456, 456], "ζ = 1/2": [71, 99, 99, 129, 143, 151, 409, 420, 438, 443, 489, 500]}, "(0, 0, ζ)": {"ζ = 0": [0, 0, 0, 70, 70, 161, 435, 435, 457, 457, 495, 501], "ζ = 1/8*": [16, 16, 33, 70, 70, 158, 436, 436, 456, 456, 496, 501], "ζ = 1/4*": [31, 31, 65, 67, 67, 150, 438, 438, 454, 454, 496, 500], "ζ = 3/8*": [44, 44, 62, 62, 94, 137, 442, 442, 450, 450, 497, 499], "ζ = 1/2": [55, 55, 55, 55, 118, 118, 446, 446, 446, 446, 498, 498]}}, "density_of_states": {"bin_width_cm-1": 40, "percent_of_modes": [1, 8, 24, 18, 0, 0, 0, 0, 0, 0, 25, 11, 14]}, "mean_frequency_cm-1": 279, "mean_frequency_by_element_cm-1": {"Be": 438, "Te": 120}, "debye_temperature_of_the_mean_frequency_K": 536, "widest_gap_cm-1": 248, "branch_groups": [{"branches": 6, "range_cm-1": [0, 161], "kinetic_energy_percent": {"Te": 96}}, {"branches": 6, "range_cm-1": [409, 520], "kinetic_energy_percent": {"Be": 96}}], "zero_point_energy_meV_per_atom": 51.9, "vibrational_free_energy_meV_per_atom": {"50 K": 51, "100 K": 48, "200 K": 34, "298 K": 11, "600 K": -98, "1000 K": -300}, "vibrational_entropy_J_per_K_mol_atoms": {"50 K": 3.0, "100 K": 8.9, "200 K": 18.7, "298 K": 26.3, "600 K": 42.0, "1000 K": 54.4}, "isochoric_heat_capacity_J_per_K_mol_atoms": {"50 K": 6.1, "100 K": 11.0, "200 K": 17.4, "298 K": 20.7, "600 K": 23.7, "1000 K": 24.5}, "isochoric_specific_heat_at_298_K_J_per_g_K": 0.303, "mean_on_site_force_constant_N_per_m": {"Be": 105, "Te": 144}, "rms_displacement_along_one_axis_at_298_K_Å": {"Be": 0.099, "Te": 0.082}, "rms_displacement_along_one_axis_at_0_K_Å": {"Be": 0.069, "Te": 0.036}, "rms_displacement_by_axis_at_298_K_Å": {"Be": {"c": 0.098, "perpendicular to c": 0.099}, "Te": {"c": 0.079, "perpendicular to c": 0.083}}}, "measured": ["Measured on BeTe (F-43m): highest zone-centre phonon 461 cm⁻¹ (film, Raman scattering)."], "ground_state": {"method": "r²SCAN", "program": "dft", "energy_above_hull_meV_per_atom": 6, "magnetic_order": "none"}, "notes_on_the_results": {"notes": ["The optical frequencies at Γ are without the shift of the longitudinal modes, which takes none above the highest.", "The zone's boundary is listed only where a wave doubles the cell. The softest mode there has 94% of its kinetic energy on Te, and moves the atoms mostly perpendicular to c.", "The remaining notes are on the crystal's structure and ground state.", "The crystal lies 6 meV per atom above another structure of this formula, one from the Materials Project in space group F-43m."]}, "run_times": {"this_property": ["r²SCAN single point, 29 runs: from 8 s (4 atoms, 192 k-points) to 31 s (16 atoms, 48 k-points) on 4 vCPUs (AMD EPYC), summing to 10 min.", "r²SCAN DFPT permittivity and Born charges with their ground state (4 atoms, 144 k-points, 600-point k-mesh for the density and further k-points of its own for the field's response): 29 s on 4 vCPUs (AMD EPYC).", "phonopy, phonon spectrum and thermal properties from given force constants (4 atoms): 2 s on 4 vCPUs (AMD EPYC).", "phonopy, phonon density of states from given force constants (4 atoms): 2 s on 4 vCPUs (AMD EPYC).", "phonopy, phonon dispersion from given force constants (4 atoms): 1 s on 4 vCPUs (AMD EPYC).", "Together these used 42 vCPU-minutes."]}}